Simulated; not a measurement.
{"formula": "Pd5HgSe", "space_group": "P4/mmm", "property": "surface energy and work function", "of": {"face": "(1 0 1)", "termination": "half a plane of Pd, with Pd at 0.75 Å and Pd at 1.00 Å beneath it as cut"}, "method": {"name": "r²SCAN on a slab", "program": "dft", "known_error": "In our r²SCAN tests, work functions were 0.2 eV too low on average and up to 0.7 (37 faces of 16 crystals), and five elements' mean surface energies within 21% of measurement; compounds' are untested."}, "notes": ["The surface stress is rough: in our test on one face of a metal, it went from 0.8 to 1.9 N/m with the mesh and the thickness.", "The cut leaves half of one plane on each side, and a face that ends in a whole plane can have very different values.", "The cut breaks 27.3 Pd–Pd (2.86 to 3.04 Å), 12.1 Pd–Hg (2.86 Å) and 6.1 Pd–Se (2.53 Å) bonds per nm², for the two new faces together.", "The slab is bare and stoichiometric. A learned potential (PET-OMat) chose its cut and starting positions, from which r²SCAN relaxed it. A reconstruction may have been missed, and no other thickness was tried.", "The values leave out spin–orbit coupling."], "structure": {"cell": {"a": 4.041, "c": 7.104}, "sites": [["Pd", "1a", 0, 0, 0], ["Pd", "4i", 0, 0.5, 0.2859], ["Hg", "1c", 0.5, 0.5, 0], ["Se", "1b", 0, 0, 0.5]], "relaxed_in": "r²SCAN", "starting_structure": "a calculated one from the Materials Project", "slab": {"atoms": 56, "thickness_A": 14.0, "surface_cell": {"a": 8.08, "b": 8.17, "gamma": 90.0}}}, "values": {"surface_energy_J_per_m2": 1.13, "work_function_eV": 4.54, "tensile_surface_stress_averaged_over_directions_N_per_m": 0.1, "outer_atoms_move_out_from_slab_middle_A": {"Pd": -0.32}}, "ground_state": {"method": "r²SCAN", "program": "dft", "energy_above_hull_meV_per_atom": 0, "magnetic_order": "none"}, "notes_on_the_results": {"notes": ["Another cut of this face gives 1.14 J/m², as the mean of its two sides."]}, "run_times": {"this_property": ["The learned potential PET-OMat, first guess at the structure, which DFT may not use (7 atoms): 10 s on 4 vCPUs (Intel Xeon).", "The learned potential PET-OMat, screening and relaxations of candidate slabs, 3 runs (at most 112 atoms): from 57 s (1 face) to 2.3 min (13 faces) on 16 vCPUs, summing to 4.2 min.", "r²SCAN relaxation in a fixed cell, 5 runs (cell with vacuum): from 16 s (28 atoms, 49 k-points, 4 steps) to 2.5 min (56 atoms, 25 k-points, 5 steps) on 16 vCPUs, summing to 6.7 min.", "r²SCAN single point, 8 runs: from 27 s (14 atoms, 10×10×10 k-mesh) to 1.7 min (28 atoms, 98 k-points, cell with vacuum) on 16 vCPUs, summing to 8.4 min.", "r²SCAN single point, 2 runs (7 atoms): 67 s (1,904 k-points) and 99 s (1,862 k-points) on 4 vCPUs (Intel Xeon).", "Together these used 5.3 vCPU-hours.", "These runs were for 5 cuts of its faces together."]}}